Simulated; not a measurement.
{"formula": "Li5NiCl8", "space_group": "Cmmm", "property": "relaxed structure and formation energy", "method": {"name": "r²SCAN+U (U = 2.4 eV on Ni)", "program": "dft", "known_error": "On oxides and halides with a U in our tests, it missed measured formation enthalpies by 0.03 eV per atom and volumes by 1% on average. Its competing phases and elements may have used any of our builds. Put on one zero, their energies agreed within 0.13 meV per atom in nine of ten, but about one magnetic run in fifty ended in another state."}, "notes": ["A learned potential took the relaxation's first steps, and DFT finished it. No distortion of lower symmetry was looked for, except any that an order of spins or orbitals brings, so the crystal may be unstable against one.", "The hull is built from a list of measured and predicted phases of these elements, in the same method. Most of those were relaxed by a learned potential and then loosely by DFT, which in a few left the potential's cell as it was.", "The energies of the metals with a U, and of O₂, F₂ and Cl₂, each have a shift that is fitted to measured formation enthalpies.", "A label such as Li1 counts that element's sites, in the structure's order.", "The formation energy is relative to bcc Li, Ni's fitted energy and Cl₂'s fitted energy.", "Our list of phases has no other structure of this formula, so none was compared.", "In our tests on five chlorides and bromides, the gap in r²SCAN with a U was up to 1.5 eV too narrow.", "r²SCAN+U can choose the wrong magnetic order, or give one to a crystal that really has none."], "caution": "Some of these results are doubtful; see the notes after them.", "values": {"formation_energy_eV_per_atom": -1.649, "energy_above_hull_meV_per_atom": 46, "band_gap_eV": 0.33, "gap_is_direct": false, "least_direct_gap_eV": 0.36, "density_g_per_cm3": 2.38, "volume_Å3_per_atom": 18.75, "magnetic_order": "ferromagnetic", "kind_of_order_is_decided_in_this_method": false, "net_moment_μB_per_formula_unit": 1.0, "dimensions_of_bonding": 3, "is_polar": false, "nearest_neighbours_Å": {"Ni–Cl": 2.27, "Li–Cl": 2.48}, "neighbours": {"Li1": "6 Cl (4 at 2.51 and 2 at 2.61 Å) [LiCl₆ octahedron, angles 79 to 101°]", "Li2": "6 Cl (2 at 2.48, 2 at 2.54 and 2 at 2.62 Å) [LiCl₆ octahedron, angles 81 to 96°]", "Ni": "6 Cl (4 at 2.27 and 2 at 2.47 Å) [NiCl₆ octahedron]", "Cl1": "5 Li (4 at 2.48 and 1 at 2.61 Å)", "Cl2": "1 Ni at 2.47 Å and 4 Li at 2.54 Å", "Cl3": "1 Ni at 2.27 Å and 3 Li (1 at 2.51 and 2 at 2.62 Å)"}, "shortest_distances_of_other_pairs_Å": {"Li–Li": 3.46, "Li–Ni": 3.54}, "lowest_mixture_of_other_formulas": [{"formula": "Li6NiCl8", "space_group": "Fm-3m", "share_of_atoms": 0.893, "formation_energy_eV_per_atom": -1.857, "structure_is_from": "the Materials Project"}, {"formula": "Cl2", "share_of_atoms": 0.071}, {"formula": "NiCl2", "space_group": "R-3m", "share_of_atoms": 0.036, "formation_energy_eV_per_atom": -1.044, "structure_is_from": "the Materials Project"}], "energy_above_that_mixture_meV_per_atom": 46}, "structure": {"cell": {"a": 7.105, "b": 10.439, "c": 7.078}, "sites": [["Li", "2a", 0, 0, 0], ["Li", "8m", 0.25, 0.25, 0.2448], ["Ni", "2d", 0, 0, 0.5], ["Cl", "4i", 0, 0.2504, 0], ["Cl", "4j", 0, 0.2362, 0.5], ["Cl", "8o", 0.2256, 0, 0.2731]], "relaxed_in": "r²SCAN+U (U = 2.4 eV on Ni)", "before_relaxation": {"source": "a calculated one, made by putting other elements into a structure from the Materials Project or the Crystallography Open Database and relaxing it with the learned potential PET-OMat", "space_group": "Cmmm", "cell": {"a": 7.173, "b": 10.424, "c": 7.096}, "sites": [["Li", "2a", 0, 0, 0], ["Li", "8m", 0.25, 0.25, 0.2418], ["Ni", "2d", 0, 0, 0.5], ["Cl", "4i", 0, 0.2524, 0], ["Cl", "4j", 0, 0.2387, 0.5], ["Cl", "8o", 0.2219, 0, 0.2764]]}}, "notes_on_the_results": {"notes": ["Another state ties with parallel spins, which are shown by convention.", "Through its 6 Cl, Li1 shares edges with 8 Li and 2 Ni. Through its 6 Cl, Li2 shares edges with 6 Li and 2 Ni, and corners with 6 Li (Li–Cl–Li 168 to 180°). Through its 6 Cl, Ni shares edges with 10 Li.", "The magnetic order is undecided, since the lowest states are too close to rank with confidence.", "Occupations of the d shells' natural orbitals, out of 1 for each spin, with U = 2.4 eV on Ni: Ni, majority 1.00 × 4, 0.76 and minority 1.00 × 3, 0.35, 0.24.", "The electrons with a U may settle in several states, and this is the lowest that a search found in this cell.", "The band gap is indirect, from a point near k = (0.39, 0, 0.5) to the zone-boundary point k = (0.5, 0.5, 0.5). Both edges of the gap belong to the majority spin. The least direct gap within one spin lies at a point near k = (0.44, 0, 0.5). Here k is in the reciprocal axes of the conventional cell."]}, "run_times": {"relaxation_and_ground_state": ["The learned potential PET-OMat, first guess at the structure, which DFT may not use (14 atoms): 6 s on 4 vCPUs (AMD EPYC).", "r²SCAN+U single point, 9 runs (14 atoms): from 6 s (72 k-points, light settings) to 25 s (64 k-points, spin-polarised, light settings) on 4 vCPUs (Intel Xeon), summing to 2.8 min.", "r²SCAN+U single point, 8 runs (spin-polarised): from 5 s to 23 s (both of those: 28 atoms, 32 k-points, light settings) on 16 vCPUs, summing to 1.8 min.", "r²SCAN+U search for the lowest filling of the orbitals, 3 runs (14 atoms, 8 k-points, spin-polarised, light settings): 13 to 44 s each on 4 vCPUs (Intel Xeon), summing to 73 s.", "r²SCAN+U relaxation (14 atoms, 72 k-points, spin-polarised, 5 steps): 9 s on 16 vCPUs (Intel Xeon).", "r²SCAN+U single point with band energies, 3 runs (14 atoms, 144 k-points, spin-polarised): from 5 s (bands at 34 k-points) to 9 s (bands at 95 k-points) on 16 vCPUs (AMD EPYC), summing to 19 s.", "Together these used 52 vCPU-minutes."]}}